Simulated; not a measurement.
{"formula": "Mg2MnRh9", "space_group": "P4/mmm", "property": "plasma frequency and Fermi velocity", "method": {"name": "r²SCAN", "program": "The DFT code and BoltzTraP2 26.3.1", "known_error": "In our tests on 28 metals, its plasma frequencies missed the measured ones by 13% in the median and were mostly too high, most of all in the magnets Fe and FeSn, at 1.7 and 2.6 times the measured."}, "notes": ["BoltzTraP2 interpolated the bands from 14700 irreducible k-points. The sums over the Fermi surface are at 300 K, without spin–orbit coupling. The plasma frequency is Drude's, unscreened. All electrons are taken to have one mean free path λ, which isn't calculated. Correlations that make electrons heavier are left out.", "These are the figures of the magnetic order that is given, and can change much with that order.", "The remaining notes are on the crystal's structure and ground state.", "r²SCAN can give a metal moments that are too large, or that the real one lacks, and can choose the wrong order."], "caution": "The crystal's structure or ground state is in some doubt; see the notes after the results.", "values": {"plasma_frequency_eV": 4.98, "rms_fermi_velocity_1e5_m_per_s": 3.65, "resistivity_times_mean_free_path_1e-16_ohm_m2": 8.33, "lowest_plasma_frequency_eV": 4.43, "highest_plasma_frequency_eV": 5.23, "resistivity_times_mean_free_path_along_best_axis_1e-16_ohm_m2": 7.56, "resistivity_times_mean_free_path_along_worst_axis_1e-16_ohm_m2": 10.5, "spin_polarisation_of_current_percent": -10}, "structure": {"cell": {"a": 3.821, "c": 11.548}, "sites": [["Mg", "2g", 0, 0, 0.3326], ["Mn", "1a", 0, 0, 0], ["Rh", "1c", 0.5, 0.5, 0], ["Rh", "2e", 0, 0.5, 0.5], ["Rh", "2h", 0.5, 0.5, 0.3308], ["Rh", "4i", 0, 0.5, 0.163]], "relaxed_in": "r²SCAN", "starting_structure": "a calculated one from the Alexandria database"}, "ground_state": {"method": "r²SCAN", "program": "dft", "energy_above_hull_meV_per_atom": 53, "magnetic_order": "ferromagnetic", "kind_of_order_is_decided_in_this_method": false}, "notes_on_the_results": {"notes": ["The plasma frequency is 5.23 eV in the ab plane and 4.43 along c, with a root mean square of 4.98.", "The resistivity times λ is 7.56 × 10⁻¹⁶ Ω m² in the ab plane and 10.5 along c, with a harmonic mean of 8.33.", "The mean plasma frequency is 3.35 eV for the majority spin and 3.69 eV for the minority spin, which add in squares. In these sums the two spins have 0.65 and 0.35 states per eV and atom, with root-mean-square velocities of 3.05 and 4.56 × 10⁵ m/s. With one relaxation time, the current's spin polarisation is 10%, in favour of the minority spin.", "The remaining notes are on the crystal's structure and ground state.", "The magnetic order is undecided, since the lowest states are too close to rank with confidence."]}, "run_times": {"this_property": ["r²SCAN single point with band energies, 67 runs (12 atoms, 648 k-points, spin-polarised): from 18 s (bands at 126 k-points) to 84 s (bands at 397 k-points) on 16 vCPUs, summing to 42 min.", "BoltzTraP2, band interpolation and Boltzmann transport, 5 runs (12 atoms): from 12 s (29 bands, 56 irreducible k-points) to 46 s (29 bands, 1,944 irreducible k-points) on 4 vCPUs (AMD EPYC), summing to 1.8 min.", "BoltzTraP2, band interpolation and Boltzmann transport, 2 runs (12 atoms): 3.4 min (29 bands, 5,325 irreducible k-points) and 27 min (30 bands, 14,700 irreducible k-points) on 32 vCPUs (AMD EPYC).", "Together these used 28 vCPU-hours."]}}